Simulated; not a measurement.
{"material": "amorphous Ge₄₅S₅₅", "nominal_atomic_percent": {"Ge": 45.0, "S": 55.0}, "how_its_cells_were_made": "A learned potential (a NEP) cooled 6 melts of about 100 atoms (starting temperature 1200 K) at 0.7 K/ps, under 0.3 GPa, and another, PET-MAD, annealed them. VASP, in r²SCAN+rVV10 without spin, then relaxed each glass's atoms and volume at 0 K. The melts were cooled under a load, which was chosen to bring six trial glasses near their measured densities. So fast a quench leaves more disorder than a real glass has, and the composition may really crystallise or unmix.", "cell": "Number 5 of 6. One cell's values scatter about the glass's.", "atoms_in_the_cell": {"Ge": 45, "S": 55}, "structure": {"method": "A learned potential's quench, last relaxed in r²SCAN+rVV10 by our DFT code.", "cubic_cell_side_angstrom": 13.755, "positions_angstrom": {"Ge": [[4.56, 1.02, 5.93], [11.95, 5.3, 9.43], [0.27, 11.67, 3.74], [0.63, 1.92, 6.45], [0.13, 12.12, 8.07], [3.59, 4.8, 10.19], [5.92, 5.24, 0.35], [9.97, 12.83, 11.75], [3.97, 7.56, 6.14], [8.2, 1.63, 7.17], [7.01, 6.64, 7.19], [1.0, 11.94, 13.01], [5.87, 3.78, 9.53], [9.27, 3.8, 7.81], [6.82, 0.64, 10.77], [5.96, 11.14, 11.38], [5.15, 8.96, 3.44], [6.28, 12.99, 3.27], [12.44, 10.82, 10.76], [8.87, 1.36, 4.82], [5.88, 1.98, 7.78], [0.6, 7.87, 4.58], [2.35, 10.59, 5.96], [3.74, 9.51, 12.32], [12.73, 5.48, 2.76], [11.88, 4.6, 13.32], [1.61, 1.1, 12.61], [2.35, 0.05, 6.34], [8.94, 10.48, 11.99], [10.9, 6.52, 4.07], [12.02, 2.8, 4.3], [2.76, 7.04, 0.46], [3.03, 0.97, 2.7], [8.35, 6.03, 0.07], [8.64, 12.99, 8.03], [6.29, 5.75, 3.91], [10.63, 5.32, 6.31], [10.82, 7.99, 12.41], [10.63, 13.4, 5.34], [1.02, 8.82, 1.14], [9.19, 7.37, 2.22], [0.79, 2.89, 9.68], [3.83, 4.09, 12.75], [9.36, 11.37, 2.46], [10.2, 13.72, 1.76]], "S": [[13.07, 3.28, 2.41], [9.88, 3.14, 3.88], [6.32, 13.07, 12.47], [12.17, 8.31, 4.74], [2.59, 12.14, 7.85], [7.7, 5.13, 8.97], [6.43, 4.23, 2.36], [5.09, 9.43, 5.8], [13.66, 10.89, 5.9], [11.29, 6.79, 7.93], [6.89, 4.73, 5.74], [0.16, 10.11, 9.33], [2.58, 10.61, 0.31], [2.97, 2.64, 9.47], [10.74, 3.43, 9.48], [7.11, 10.99, 2.74], [3.58, 1.86, 13.31], [12.35, 6.57, 0.88], [4.97, 7.19, 0.99], [12.0, 12.98, 10.69], [4.72, 13.36, 1.82], [12.18, 6.27, 11.43], [2.41, 12.7, 4.29], [1.89, 13.04, 11.3], [7.62, 10.68, 10.05], [8.64, 7.26, 12.02], [9.0, 0.45, 10.11], [12.59, 4.12, 6.01], [6.71, 2.75, 11.39], [1.74, 9.47, 3.4], [5.96, 13.01, 5.46], [12.74, 0.73, 4.87], [0.38, 4.95, 8.97], [13.55, 1.33, 8.51], [3.97, 10.68, 10.46], [4.71, 6.48, 7.87], [10.01, 9.39, 1.56], [2.76, 7.6, 11.97], [5.82, 9.67, 13.07], [0.16, 2.61, 11.82], [4.16, 6.61, 4.08], [9.61, 4.24, 0.06], [5.54, 0.11, 9.07], [10.6, 9.54, 10.51], [1.73, 7.85, 6.57], [10.95, 13.04, 7.48], [7.96, 0.75, 2.8], [1.02, 5.99, 3.53], [9.99, 0.64, 13.37], [7.38, 7.75, 3.71], [13.09, 10.43, 12.89], [4.22, 2.33, 4.23], [10.38, 11.35, 4.51], [2.23, 4.89, 0.41], [0.57, 13.7, 0.54]]}}, "density": {"method": "The volume that VASP's r²SCAN+rVV10 gave after the learned potential's quench.", "known_error": "It was about 4% under the measured density in 32 chalcogenide glasses and films.", "g_per_cm3": 3.21}, "thermal_conductivity": {"method": "Calculated by the harmonic theory of Allen and Feldman, in r²SCAN+rVV10 without spin, by our plane-wave PAW DFT code. That relaxed the cell's atoms again at its volume, to 0.003 eV/Å, and found its force constants by perturbation theory, at 300 eV and Γ. They were interpolated to 4×4×4 wavevectors, with the long-ranged forces of the Born charges. A mode's diffusivity sums its couplings to the others by the heat flux, and we gave that sum's delta function a Gaussian's standard deviation of 0.58 meV, which is four spacings of the lower half of the modes. The modes have Bose–Einstein statistics, and the structure is frozen at every temperature. Anharmonicity, the long free paths of sound waves, any electrons' heat and a film's interfaces are left out.", "known_error": "It usually reads low, and it failed its check on changes. For about 35 chalcogenide glasses and films at room temperature, it gave a median of about 0.75 of the measured value, and 0.6 to 1.15 for eight in ten. Most bulk selenides read about 0.7, as did Ge₂Sb₂Te₅, the best-measured film, while one laboratory's films and two Te-rich glasses mostly read high. It followed the changes among bulk Ge–Ga–Se glasses, but among like tellurides it did worse than assuming none. Other temperatures are unchecked, and many such glasses soften or crystallise below 600 K.", "at_300_k_w_per_m_k": 0.219, "along_x_y_and_z_at_300_k_w_per_m_k": [0.232, 0.227, 0.197], "by_temperature_w_per_m_k": {"100 K": 0.179, "150 K": 0.199, "200 K": 0.21, "250 K": 0.215, "300 K": 0.219, "400 K": 0.222, "500 K": 0.224, "600 K": 0.225}}, "dielectric_response": {"method": "Perturbation theory in r²SCAN+rVV10 by our DFT code, on one shifted k-point, with the ions' part from the harmonic modes at Γ. One soft mode can dominate that part in a cell.", "known_error": "These weren't checked against measurements, and defect levels in a quenched cell's gap can inflate them. In 99 chalcogenide cells the electronic constant was a median 6% above that of a method in VASP, and the static one 9%. In this cell, the program warned that the k-points may be too few for this response.", "electronic_dielectric_constant": 7.04, "static_dielectric_constant": 11.6, "mean_born_charges_e": {"Ge": 2.11, "S": -1.72}}, "run_times": ["r²SCAN+rVV10 relaxation, perturbation theory with a field and Allen–Feldman sums in our DFT code (100 atoms): 621 s on 16 vCPUs (AMD EPYC)."]}